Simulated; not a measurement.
{"formula": "MgAg14Sb", "space_group": "Amm2", "property": "Bader charges", "method": {"name": "r²SCAN, with Bader's analysis of the density", "program": "our DFT code", "known_error": "In our tests on over 100 crystals, our DFT code's and VASP's mean charges of an element differed by 0.01 e in the median, and by about 0.3 e at most, in perchlorates, where our DFT code's match a calculation with all the electrons."}, "notes": ["Sites are numbered by element in the order of the structure's list, and are given only where an element's atoms differ by 0.05 e or more.", "A Bader charge is not an oxidation state: in a salt it's usually smaller, and in an alloy it also counts how the atoms share the space.", "Our own script averages the atoms' charges, and gives any maximum of the density on a bond between two like atoms of a non-metal or metalloid to those atoms.", "Electrons between the atoms, as in an electride, count as an atom's unless the density has a maximum there.", "The values leave out spin–orbit coupling."], "structure": {"cell": {"a": 9.571, "b": 5.878, "c": 10.169}, "sites": [["Mg", "2a", 0, 0, 0], ["Ag", "2b", 0.5, 0, 0.1663], ["Ag", "2b", 0.5, 0, 0.6659], ["Ag", "4c", 0.2523, 0, 0.8325], ["Ag", "4c", 0.255, 0, 0.33], ["Ag", "4d", 0, 0.2502, 0.2507], ["Ag", "4e", 0.5, 0.2501, 0.4152], ["Ag", "8f", 0.256, 0.2457, 0.0833], ["Sb", "2a", 0, 0, 0.5019]], "relaxed_in": "r²SCAN", "starting_structure": "a calculated one from the Alexandria database"}, "values": {"mean_charges_e": {"Mg": 1.57, "Ag": -0.09, "Sb": -0.3}, "charges_of_unlike_sites_e": {"Ag1": 0.01, "Ag2": -0.02, "Ag3": -0.14, "Ag4": 0.0, "Ag5": -0.26, "Ag6": 0.0, "Ag7": -0.11}, "mean_basin_volumes_Å3": {"Mg": 6.2, "Ag": 18.3, "Sb": 24.3}}, "ground_state": {"method": "r²SCAN", "program": "our DFT code", "energy_above_hull_meV_per_atom": 46, "magnetic_order": "none"}, "run_times": {"this_property": ["Our DFT code, r²SCAN single point with Bader charges (16 atoms, 864 k-points): 1.7 min on 16 vCPUs (Intel Xeon)."]}}